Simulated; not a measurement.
{"formula": "Ba2Pd3AuGa4", "space_group": "P-4m2", "property": "plasma frequency and Fermi velocity", "method": {"name": "r²SCAN", "program": "The DFT code and BoltzTraP2 26.3.1", "known_error": "In our tests on 28 metals, its plasma frequencies missed the measured ones by 13% in the median and were mostly too high, most of all in the magnets Fe and FeSn, at 1.7 and 2.6 times the measured."}, "notes": ["BoltzTraP2 interpolated the bands from 1560 irreducible k-points. The sums over the Fermi surface are at 300 K, without spin–orbit coupling. The plasma frequency is Drude's, unscreened. All electrons are taken to have one mean free path λ, which isn't calculated. Correlations that make electrons heavier are left out."], "structure": {"cell": {"a": 4.574, "c": 10.358}, "sites": [["Ba", "2g", 0, 0.5, 0.2489], ["Pd", "1a", 0, 0, 0], ["Pd", "2g", 0, 0.5, 0.6218], ["Au", "1b", 0.5, 0.5, 0], ["Ga", "1c", 0.5, 0.5, 0.5], ["Ga", "1d", 0, 0, 0.5], ["Ga", "2g", 0, 0.5, 0.8796]], "relaxed_in": "r²SCAN", "starting_structure": "a calculated one from the Alexandria database"}, "values": {"plasma_frequency_eV": 4.18, "rms_fermi_velocity_1e5_m_per_s": 5.24, "resistivity_times_mean_free_path_1e-16_ohm_m2": 15.5, "lowest_plasma_frequency_eV": 2.91, "highest_plasma_frequency_eV": 4.69, "resistivity_times_mean_free_path_along_best_axis_1e-16_ohm_m2": 12.1, "resistivity_times_mean_free_path_along_worst_axis_1e-16_ohm_m2": 36.1}, "ground_state": {"method": "r²SCAN", "program": "dft", "energy_above_hull_meV_per_atom": 56, "magnetic_order": "none"}, "notes_on_the_results": {"notes": ["The plasma frequency is 4.69 eV in the ab plane and 2.91 along c, with a root mean square of 4.18. On their own k-mesh, these sums have 0.53 states per eV and atom at the Fermi level.", "The resistivity times λ is 12.1 × 10⁻¹⁶ Ω m² in the ab plane and 36.1 along c, with a harmonic mean of 15.5."]}, "run_times": {"this_property": ["r²SCAN single point with band energies (10 atoms, 196 k-points, bands at 50 k-points): 32 s on 4 vCPUs (AMD EPYC).", "r²SCAN single point with band energies, 9 runs (10 atoms, 196 k-points): from 18 s (bands at 105 k-points) to 40 s (bands at 320 k-points) on 16 vCPUs (AMD EPYC), summing to 4.9 min.", "BoltzTraP2, band interpolation and Boltzmann transport, 5 runs (10 atoms): from 5 s (9 bands, 50 irreducible k-points) to 26 s (10 bands, 1,560 irreducible k-points) on 4 vCPUs (AMD EPYC), summing to 50 s.", "Together these used 84 vCPU-minutes."]}}